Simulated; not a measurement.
{"formula": "CsTmCdTe3", "space_group": "Cmcm", "property": "relaxed structure and ground state", "method": {"name": "MS2", "program": "VASP 6.6.1", "in_general": "The crystal is relaxed with density functional theory in VASP, a plane-wave PAW code, using MS2, a meta-GGA functional, with spin. DFT starts from a learned potential's guess (PET-MAD or PET-OMat) where that lies near the starting structure, and from the starting structure too where the guess goes far. A few collinear magnetic orders are tried wherever a moment survives, and the relaxation keeps the starting symmetry unless such an order lowers it. All this is at 0 K, for perfectly ordered crystals, without zero-point energy, spin–orbit coupling, a Hubbard U or long-range dispersion forces. VASP gives the energies, forces and stresses, and our own optimiser moves the atoms and the cell, with the stress corrected for the finite cutoff. In our tests, runs on one structure settled in states up to 0.17 eV per atom apart, and volumes were up to 8% too small.", "caveats": ["Tm's empty 4f level may really lie below the conduction band, and narrow the gap.", "Holding 4f in the core can leave false steps in formation energy against La and Lu, which keep it in the valence. We haven't measured them in MS2. A frozen 4f shell overstates the lanthanides' contraction. In our r²SCAN tests against measured cells, insulators' volumes were typically 2% too large with Pr or Nd and 1 to 2% too small with Dy to Tm, against 0.5% too large with Y, La or Lu.", "Spin–orbit coupling, which is left out, may narrow this gap. In our tests on 257 tellurides, pooled over methods from PBE and r²SCAN to hybrids and G₀W₀, it took 0.2 eV off the gap in the median, and up to 0.6.", "Our PAW files hold the 4f electrons of Tm in the core, as those of a trivalent ion, so its 4f moments and levels are left out unless a method treats that shell by name."]}, "notes": ["Tm is calculated as trivalent, with its 4f electrons held in the core, so their moment and levels are left out.", "Holding 4f in the core can leave false steps in formation energy against La and Lu, which keep it in the valence. We haven't measured them in MS2. A frozen 4f shell overstates the lanthanides' contraction. In our r²SCAN tests against measured cells, insulators' volumes were typically 2% too large with Pr or Nd and 1 to 2% too small with Dy to Tm, against 0.5% too large with Y, La or Lu. Tm's empty 4f level may really lie below the conduction band, and narrow the gap."], "values": {"volume_Å3_per_atom": 37.03, "density_g_per_cm3": 5.96, "formation_energy_eV_per_atom": -1.109, "band_gap_eV": 1.65, "least_direct_gap_eV": 1.65, "magnetic_order_without_4f_moments": "none"}, "structure": {"cell": {"a": 4.455, "b": 17.143, "c": 11.639}, "sites": [["Cs", "4c", 0, 0.2487, 0.25], ["Tm", "4a", 0, 0, 0], ["Cd", "4c", 0, 0.5374, 0.25], ["Te", "4c", 0, 0.9355, 0.25], ["Te", "8f", 0, 0.3807, 0.5445]], "relaxed_in": "MS2", "starting_structure": "a measured one from the Crystallography Open Database", "before_relaxation": {"space_group": "Cmcm", "cell": {"a": 4.457, "b": 16.824, "c": 11.696}, "sites": [["Cs", "4c", 0, 0.2519, 0.25], ["Tm", "4a", 0, 0, 0], ["Cd", "4c", 0, 0.5409, 0.25], ["Te", "4c", 0, 0.9363, 0.25], ["Te", "8f", 0, 0.3774, 0.5439]]}}, "measured": ["Measured at an unlisted temperature: a = 4.457 Å, b = 16.824 Å and c = 11.696 Å (Liu et al., Inorganic Chemistry, 2008; COD 4304180). The relaxed volume is 1.4% larger. In the measured cell, the relaxed fractional coordinates put every atom within 0.06 Å of its measured place."], "notes_on_the_results": {"notes": ["Relaxed CsTmCdTe₃: space group Cmcm, 12 atoms in the primitive cell, 37.03 Å³ per atom, 5.96 g/cm³", "Neighbours: Cs has 8 Te (2 at 3.90, 4 at 3.95 and 2 at 4.11 Å). Tm has 6 Te (4 at 3.07 and 2 at 3.11 Å) [TmTe₆ octahedron, angles 85 to 95°]. Cd has 4 Te (2 at 2.77 and 2 at 2.83 Å) [CdTe₄ tetrahedron, angles 104 to 119°]. Te1 has 2 Cd at 2.83 Å, 2 Tm at 3.11 Å and 2 Cs at 3.90 Å. Te2 has 1 Cd at 2.77 Å, 2 Tm at 3.07 Å and 3 Cs (2 at 3.95 and 1 at 4.11 Å). The shortest Tm–Cd distance is 3.72 Å.", "Formation energy: −1.109 eV per atom, from bcc Cs (space group Im-3m), hcp Tm (space group P6_3/mmc), hcp Cd (space group P6_3/mmc) and trigonal Te (space group P3_121).", "Magnetism: no moments survive from a start with parallel spins. Tm's 4f moment is left out, since its 4f electrons are held in the core.", "Band gap (MS2): 1.65 eV, direct, at Γ. The conduction bands are as low at the zone-boundary point k = (0, 1, 0), to within 0.01 eV. Spin–orbit coupling, which is left out, may narrow this gap. In our tests on 257 tellurides, pooled over methods from PBE and r²SCAN to hybrids and G₀W₀, it took 0.2 eV off the gap in the median, and up to 0.6. Here k is in the reciprocal axes of the conventional cell."]}, "run_times": {"this_calculation": ["VASP, MS2 single point (12 atoms, 12 k-points, spin-polarised, light settings): 3.7 min on 4 vCPUs (AMD EPYC).", "The learned potential PET-OMat, finite-difference Hessian to precondition DFT's relaxation, 2 runs (12 atoms): 7 to 13 s each on 4 vCPUs.", "VASP, MS2 relaxation, 2 runs (12 atoms): 4.2 min (12 k-points, 4 steps) and 6.6 min (81 k-points, 3 steps) on 16 vCPUs (AMD EPYC).", "VASP, MS2 single point with band energies (12 atoms, 24 k-points, bands at 56 k-points): 5.9 min on 16 vCPUs (AMD EPYC).", "Together these used 4.7 vCPU-hours."]}}